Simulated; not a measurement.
{"formula": "C18H20CuN6O8", "space_group": "P-1", "property": "orbital make-up of the electronic states", "method": {"name": "r²SCAN+rVV10, with Löwdin's projections of the states", "program": "our DFT code", "known_error": "In our tests on 61 crystals, our DFT code and VASP agreed within 0.05 eV on a centre and 1 point on a share nine times in ten, but another choice of orbitals often changes a share by 10 to 60% of itself, and typically moves a centre by 0.1 eV, or by 0.3 for an early metal's d and 0.7 for a metal's p."}, "notes": ["Our DFT code projects the states on free atoms' orbitals, made orthogonal by Löwdin's method, and our own script averages over energy, so counts and shares are approximate.", "A shell's centre is the mean energy of the middle 80% of its filled states, over all its element's atoms, and its marks are the means around their 10% and 90% points. Its count includes its share of the bonds, so a formally empty shell has one too.", "Energies are from the valence-band top, and states are counted down to −12 eV. A shell may have gaps between its marks, so its centre is a mean and needn't be a level. Weight in a distant band can pull a mark far out, and the centre too.", "The shares of the highest filled and the lowest empty state are means over any states that are degenerate with them. Those within 0.3 eV can differ, since a flatter band nearby can outweigh that state.", "The rest of the states lies in shells that aren't named, such as most elements' outer s, or in no orbital, as between the atoms. Most metals' empty p shells aren't projected on, so their neighbours' counts and shares take in part of that weight.", "The remaining notes are on the crystal's structure and ground state.", "r²SCAN binds monovalent Cu in oxides too weakly against divalent Cu and the metal, by about 0.1 eV for each Cu atom in our test against measurement. So it makes Cu₂O unstable against CuO and Cu, though the real one is stable.", "Without a U, the gap in r²SCAN+rVV10 of a compound with moments on an open d shell can be several times too narrow.", "r²SCAN+rVV10 can choose the wrong magnetic order, or give one to a crystal that really has none."], "caution": "Some of these results are doubtful; see the notes after them.", "structure": {"cell": {"a": 6.122, "b": 6.78, "c": 11.851, "alpha": 82.87, "beta": 89.21, "gamma": 71.63}, "sites": [["Cu", "1a", 0, 0, 0], ["C", "2i", 0.0024, 0.7836, 0.4529], ["C", "2i", 0.0457, 0.8761, 0.2477], ["C", "2i", 0.0614, 0.3274, 0.3523], ["C", "2i", 0.148, 0.2426, 0.4618], ["C", "2i", 0.1749, 0.6139, 0.6716], ["C", "2i", 0.2368, 0.7345, 0.4766], ["C", "2i", 0.2833, 0.5142, 0.786], ["C", "2i", 0.3103, 0.0104, 0.7998], ["C", "2i", 0.3198, 0.6492, 0.5854], ["O", "2i", 0.1538, 0.5053, 0.8697], ["O", "2i", 0.2174, 0.2015, 0.0607], ["O", "2i", 0.2811, 0.7382, 0.0178], ["O", "2i", 0.4995, 0.4447, 0.7921], ["N", "2i", 0.0803, 0.1379, 0.6599], ["N", "2i", 0.0945, 0.044, 0.8418], ["N", "2i", 0.3087, 0.0667, 0.6894], ["H", "2i", 0.1009, 0.3041, 0.0996], ["H", "2i", 0.1781, 0.3515, 0.2861], ["H", "2i", 0.2311, 0.8224, 0.2469], ["H", "2i", 0.2381, 0.2864, -0.0091], ["H", "2i", 0.2526, 0.6324, 0.9761], ["H", "2i", 0.3303, 0.1953, 0.4817], ["H", "2i", 0.3539, 0.7624, 0.4118], ["H", "2i", 0.3665, 0.6642, 0.0905], ["H", "2i", 0.4665, 0.9424, 0.8519], ["H", "2i", 0.5011, 0.6075, 0.6061]], "relaxed_in": "r²SCAN+rVV10", "starting_structure": "a measured one from the Crystallography Open Database"}, "values": {"filled_shells": {"Cu 3d": {"electrons_per_atom": 9.2, "centre_eV": -2.2, "lower_mark_eV": -4.8, "upper_mark_eV": -0.5}, "C 2p": {"electrons_per_atom": 2.6, "centre_eV": -5.52, "lower_mark_eV": -10.0, "upper_mark_eV": -1.6}, "O 2p": {"electrons_per_atom": 4.9, "centre_eV": -4.06, "lower_mark_eV": -8.0, "upper_mark_eV": -1.4}, "N 2p": {"electrons_per_atom": 3.3, "centre_eV": -5.55, "lower_mark_eV": -10.9, "upper_mark_eV": -2.2}, "H 1s": {"electrons_per_atom": 0.6, "centre_eV": -7.01, "lower_mark_eV": -10.2, "upper_mark_eV": -4.0}}, "shares_within_0.3_eV_of_the_valence_band_top_percent": {"Cu 3d": 65, "O 2p": 30, "N 2p": 1, "the rest": 3}, "shares_within_0.3_eV_of_the_conduction_band_bottom_percent": {"Cu 3d": 66, "O 2p": 12, "N 2p": 12, "H 1s": 1, "C 2p": 1, "the rest": 9}, "shares_of_the_highest_filled_state_percent": {"Cu 3d": 63, "O 2p": 32, "N 2p": 1, "the rest": 3}, "shares_of_the_lowest_empty_state_percent": {"Cu 3d": 66, "O 2p": 12, "N 2p": 11, "H 1s": 1, "C 2p": 1, "the rest": 9}, "other_spins_edge_below_the_valence_band_top_eV": 0.58, "other_spins_edge_above_the_conduction_band_bottom_eV": 1.11, "top_and_bottom_have_opposite_spins": false}, "ground_state": {"method": "r²SCAN+rVV10", "program": "our DFT code", "energy_above_hull_meV_per_atom": 205, "magnetic_order": "ferromagnetic", "kind_of_order_is_decided_in_this_method": false}, "notes_on_the_results": {"notes": ["What a shell has below the lowest energy that is counted, as in the 2s bands of N, O and F, is left out, so its count can be short. That limit may run through a band here, so the marks and centres of C 2p, N 2p and H 1s may depend on it.", "The remaining notes are on the crystal's structure and ground state.", "The magnetic order is undecided, since the lowest states are too close to rank with confidence.", "The gap depends on the order: in r²SCAN+rVV10 and on the same k-points, another state, with opposed spins and no net moment, has a gap that is 0.08 eV wider."]}, "run_times": {"this_property": ["Our DFT code, r²SCAN+rVV10 single point with density of states (53 atoms, 60 k-points, 450-point k-mesh for the density of states, spin-polarised): 4.4 min on 16 vCPUs (AMD EPYC)."]}}